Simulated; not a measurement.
{"formula": "K3Tl3MnBr8", "space_group": "R-3m", "property": "magnetic ordering temperature, exchange couplings and magnons", "method": {"name": "r²SCAN+U+rVV10 (U = 1.7 eV on Mn) fit to collinear orders' energies, with a classical Monte Carlo", "program": "The DFT code and UppASD 6.0.2", "known_error": "On oxides and fluorides with a U it was mostly too low, and came within a quarter of the measured ordering temperature for 7 of 9 in our first test but only 1 of 11 in a second, where it gave 0.1 to 2 times the measured one, and it was far too high for a ferromagnetic iodide."}, "notes": ["These values belong to the calculated collinear order, which may well not be the real one, and another order would have others.", "The couplings are from the energies of collinear orders, with the relaxed crystal held. 6 runs were made, in cells of up to 30 atoms. The k-meshes have 8 to 16 points.", "The model leaves out anisotropy, which can hold a collinear order against a small gain.", "The Curie–Weiss temperature is much rougher than an ordering temperature, and can have the wrong sign where couplings compete.", "A coupling's neighbours are the number of such pairs that an atom of its first site has, on average.", "With the same couplings, quantum spins S would have mean-field and Curie–Weiss temperatures (S + 1)/S times as large as these classical ones.", "With a U the couplings and magnons may still be too strong. Classical spins order too low, which can hide that in the temperature.", "The values leave out spin–orbit coupling.", "The remaining notes are on the crystal's structure and ground state.", "In our tests on five chlorides and bromides, the gap in r²SCAN with a U was up to 1.5 eV too narrow.", "With spin–orbit coupling a gap in r²SCAN+U+rVV10 is usually too narrow, so it needn't be nearer the real one than the gap without.", "r²SCAN+U+rVV10 can choose the wrong magnetic order, or give one to a crystal that really has none."], "caution": "Some of these results are doubtful; see the notes after them.", "structure": {"cell": {"a": 9.133, "c": 22.776}, "sites": [["K", "9d", 0.5, 0, 0.5], ["Tl", "9e", 0.5, 0, 0], ["Mn", "3b", 0, 0, 0.5], ["Br", "6c", 0, 0, 0.2473], ["Br", "18h", 0.1416, 0.8584, 0.5693]], "relaxed_in": "r²SCAN+U+rVV10 (U = 1.7 eV on Mn)", "starting_structure": "a calculated one from the Alexandria database"}, "values": {"curie_temperature_K": null, "mean_field_temperature_K": null, "curie_weiss_temperature_K": -1.4, "model_keeps_the_order": false, "magnon_bandwidth_meV": null, "mean_spins_with_what_they_induce_μB": {"Mn": 5.0}, "chief_couplings": [{"pair": "Mn–Mn", "distance_Å": 9.13, "neighbours": 6, "J_meV": -0.02}, {"pair": "Mn–Mn", "distance_Å": 9.24, "neighbours": 6, "J_meV": -0.04}]}, "ground_state": {"method": "r²SCAN+U+rVV10", "program": "dft", "energy_above_hull_meV_per_atom": 41, "magnetic_order": "ferromagnetic", "kind_of_order_is_decided_in_this_method": false}, "notes_on_the_results": {"notes": ["They are fitted to E = −Σ J e·e over pairs of unit vectors, so a positive J favours parallel spins. There are 2 couplings, out to 9.2 Å, which take in those of longer bonds. The fit misses the energies by 0.00 meV per spin, where those energies span 0.23 meV per spin. One of the orders lies 0.23 meV per spin below the calculated order.", "All of one atom's couplings add up to: Mn −0.35 meV.", "Cooled in UppASD, the model ends in a spiral or canted state, 0.24 meV per spin below this order. In that state the Mn–Mn pairs at 9.13 Å that are parallel in this order have a mean cosine of +0.10, and the Mn–Mn pairs at 9.24 Å that are parallel in this order have a mean cosine of −0.63.", "In a classical Monte Carlo (UppASD) the cooled state orders at 0.18 K, against 0.52 K in mean field. Since that state isn't the collinear order that was calculated, neither of its temperatures is given as a value. In one direction the order has next to no stiffness, so the Monte Carlo's figure depends much on the shape of the sample that was simulated, and isn't given as a value.", "The remaining notes are on the crystal's structure and ground state.", "The magnetic order is undecided, since the lowest states are too close to rank with confidence. The spins lie 9.1 Å or more apart and hardly couple, so they would be paramagnetic at all but the lowest temperatures."]}, "run_times": {"this_property": ["r²SCAN+U+rVV10 single point, 6 runs (30 atoms, spin-polarised): from 9 s (15 k-points) to 17 s (8 k-points) on 16 vCPUs, summing to 74 s.", "UppASD, classical Heisenberg Monte Carlo temperature scan with the model's ground state (1 spin and 6 couplings per cell, supercells of some thousands of spins): 36 s on 16 vCPUs (Intel Xeon).", "Together these used 29 vCPU-minutes."]}}